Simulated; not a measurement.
{"property": "core-level binding energies and their shifts (XPS)", "surface": "Si(111), with one H on each top Si atom", "species": "TaF5 (tantalum pentafluoride), adsorbed whole. Its Ta is bonded to 1 H of the surface.", "structure_from": "r²SCAN+rVV10 in our DFT code relaxed it, after a search with a learned potential. It's the lowest structure found in which the adsorbate stays whole, and its reactions, which may lead lower, weren't searched for. In that functional it lies at -0.46 eV from the clean slab and the free adsorbate.", "series": ["Core levels after adsorption of compounds of Ta on Si(111), with one H on each top Si atom, changing the ligands"], "slab": "The slab was cut from the bulk crystal, with 3 bilayers and an H-capped back. The lowest bilayer and its H are held. Here its cell has 54 Si, 18 H, Ta and 5 F in all, on 1.15 nm², which makes 0.87 of the added species per nm².", "definition": "A binding energy is the energy that takes one electron out of that atom's core shell, with the other electrons relaxed and the nuclei held, as in the main line of an X-ray photoelectron spectrum (XPS). It counts from the clean face's vacuum level, with the substrate's own lines held where they are on the clean face, as spectra are aligned in practice. A measured spectrum counts from the sample's Fermi level, and so lies several eV lower, so it's the distances between the lines here, the substrate's included, that compare with one. A shift is this line less the other, so that a positive one is a higher binding energy. Its initial-state part is the change in the depth of the shell's Kohn–Sham level without a hole, and its final-state part is the rest, which is negative where the hole is better screened. Satellites, multiplets and vibrations are left out.", "method": "Plane-wave PAW DFT in VASP 6.6.1, in r²SCAN, HSE06 and PBEsol, all on that one structure, with a cutoff of 450 eV, real-space projectors, Gaussian smearing of 0.05 eV, a shifted 2×2 mesh, and the Coulomb kernel cut off across the vacuum. The PAW files are Si_GW, H, Ta_pv and F. Each energy is the difference of two self-consistent total energies, with and without the hole (ΔSCF). The hole is spherical and has no spin, and the rest of the core is frozen. The runs have no spin. The electron leaves the slab. Our own classical correction turns the thin slab, with a hole in every cell, into a thick solid with one hole. It treats the hole as a charge in a layered dielectric (after Komsa and Pasquarello, Phys. Rev. Lett. 110, 095505, 2013), whose permittivity is the slab's own answer to a field in r²SCAN. With a hole the bands' fillings are held, with few or no empty bands, so VASP's warnings of too few bands and of their order are expected. The energy is minimised until a step gains under 3 meV, or for at most 16 steps (twice, if those still gain over 30), in PBEsol from the ground state's orbitals, and then in each other functional from the last one's. That aims at the state which grows out of the ground state, though where the hole pulls an empty level down, electrons can drift into it. HSE06 took one point of that mesh, plus r²SCAN's change from there to the whole mesh. Charges are Bader's, from critic2, and count the hole's own. They're only a rough guide to a shift, since a hole makes its atom's basin swell, and the border between two atoms of one element moves easily. So a species' gain of Bader electrons overstates what the hole draws from the slab, most of all where its atom is bonded to the surface. A bond here is a distance within about 0.4 Å of the sum of two covalent radii.", "scale": "The calculation gives only differences, so each functional is made to match one measured line of each element, which no shift depends on: Ta 4f7/2 at 21.6 eV from the Fermi level in tantalum (as given by the X-Ray Data Booklet), with HSE06 made to match r²SCAN on TaCl5 gas instead; F 1s at 694.31 eV in HF gas (as given by Beach, 1985); Si 2p3/2 at 107.1 eV in SiH4 gas (our estimate from the 107.3 eV that Ozaki et al., 2016 give for Si 2p, which we take for the doublet's centre). ", "known_errors": "Our lab check was on bare and ended faces of Si, Ge, diamond and SiC, small organic molecules on Si and Ge, and bare III–V faces. r²SCAN missed 31 measured shifts between two lines of one element in one sample by 0.12 eV on average, or 25% of their mean size (HSE06 by 0.12 eV and PBEsol by 0.14 eV), and by 0.6 at most, and had the right sign in 24 of the 25 of 0.2 eV or more. It missed 6 distances between lines of unlike elements by 0.17 eV on average, or 0.06% (HSE06 by 0.16 eV and PBEsol by 0.24 eV), and by 0.3 at most. In a change of those from one species or surface to another it missed by 0.23 eV, or 25% of the changes' mean size. That met our own marks. It had no case like this one, with such a species on this sort of substrate, so these values' errors may be larger. A transition metal's own line in a compound is less sure: r²SCAN missed 6 measured shifts of Ti, Cr, Fe and Co between gases by 0.45 eV on average, or 18% (HSE06 by 0.30 eV). The scale of Ta is set in a metallic crystal, and carries over to other materials less well. On such scales r²SCAN's binding energies of gases were off from measurements by -0.1 to +0.1 eV for Sn, -1.2 to -0.3 eV for Ti, -1.1 to -0.3 eV for Cr, +0.3 to +0.4 eV for Fe and +0.2 to +0.9 eV for Co (at most 0.3%), and no other element was tested. A distance between such a line and another element's has that error too, and shifts between like compounds should be surer. On the molecules by which we chose the PAW files, r²SCAN's shifts differed on average from those of all-electron PySCF, whose whole core relaxes, by 0.19 eV for Ta (6%; 3 molecules; 0.07 eV in the final-state part alone), 0.03 eV for F (3%; 8 molecules; 0.01 eV in the final-state part alone) and 0.18 eV for Si (7%; 6 molecules; 0.11 eV in the final-state part alone). In tests on a few insulators and semiconductors, a line moved by 0.03 eV on average and 0.16 at most with the holes twice as far apart, at the same coverage (21 holes, in PBEsol); by 0.03 eV on average and 0.10 at most with a thicker slab (9 holes, in PBEsol); by 0.01 eV on average and 0.08 at most with a finer k-mesh (15 holes, in PBEsol); by 0.03 eV on average and 0.13 at most with a cutoff of 600 eV and exact projectors (9 holes, in r²SCAN). No shift of a surface species from a free molecule was checked against measurements, and such a one also has the error of the face's vacuum level. The lines are for this coverage, and include the field of the species in the other cells. In three PBEsol tests outside metals, a quarter of the coverage moved a line by 0.14 to 0.37 eV, or 14 to 27% of the species' change to the vacuum level. A line also depends on its structure: bonds 0.02 Å shorter moved one molecule's Hf 4f by 0.22 eV.", "substrate": {"about": "Its own lines are of a hole on one atom near the clean slab's middle, which is only 4 Å under its outermost atoms, moved by their initial-state shifts to the mean of that element's atoms there.", "binding_energy_eV": {"Si 2p3/2": {"r²SCAN": 103.99, "HSE06": 104.06, "PBEsol": 104.13}}, "electronic_permittivity_in_the_slab's_middle_in_r²SCAN": 10.6, "change_of_the_vacuum_level_from_the_clean_face's_in_r²SCAN_eV": 0.39}, "lines": [{"line": "Ta 4f7/2", "atom": "Ta1", "which_is": "Ta in TaF5, bonded to 5 F and H", "atoms_like_it_with_itself": 1, "bond_lengths_ang": {"F": [1.84, 1.87, 1.88, 1.88, 1.88], "H": [2.11]}, "height_over_the_clean_face's_outermost_heavy_atom_ang": 3.5, "rerun": "So r²SCAN and HSE06 were run again from r²SCAN's own ground state, which stops sooner, with less of that transfer, and those are the values here. Where a transfer is real, the first value may be the better one. PBEsol's correction for the images takes the new dipole too. At first r²SCAN gave 32.99 eV.", "doubt": "Its energy was slow to settle, probably as electrons drifted into a level that the hole pulls down. So every functional's value may include some or all of that transfer, and a measured line may be split, or lie higher. ", "binding_energy_eV": {"r²SCAN": 33.36, "HSE06": 33.49, "PBEsol": 32.64}, "shifts": [{"from": "free TaF5's Ta bonded to 5 F", "eV": {"r²SCAN": -2.62, "HSE06": -2.64, "PBEsol": -2.69}, "initial-state_part_in_r²SCAN_eV": -0.71, "final-state_part_in_r²SCAN_eV": -1.91}], "in_r²SCAN": {"bader_charge_without_and_with_the_hole_e": [3.08, 3.02], "species'_gain_of_bader_electrons_with_the_hole": 0.22, "correction_for_the_hole's_images_already_included_eV": 3.02}}, {"line": "F 1s", "atom": "F2", "which_is": "F in TaF5, bonded to Ta", "atoms_like_it_with_itself": 4, "bond_lengths_ang": {"Ta": [1.88]}, "height_over_the_clean_face's_outermost_heavy_atom_ang": 3.1, "binding_energy_eV": {"r²SCAN": 690.52, "HSE06": 690.51, "PBEsol": 690.46}, "shifts": [{"from": "free TaF5's F bonded to Ta (the mean of 5 such atoms, at 693.10 eV in r²SCAN, which lie from 692.56 to 693.46)", "eV": {"r²SCAN": -2.58, "HSE06": -2.61, "PBEsol": -2.62}, "initial-state_part_in_r²SCAN_eV": -0.98, "final-state_part_in_r²SCAN_eV": -1.6}], "in_r²SCAN": {"bader_charge_without_and_with_the_hole_e": [-0.65, 0.05], "species'_gain_of_bader_electrons_with_the_hole": 0.12, "correction_for_the_hole's_images_already_included_eV": 3.07}}, {"line": "F 1s", "atom": "F3", "which_is": "F in TaF5, bonded to Ta", "atoms_like_it_with_itself": 1, "bond_lengths_ang": {"Ta": [1.84]}, "height_over_the_clean_face's_outermost_heavy_atom_ang": 5.3, "binding_energy_eV": {"r²SCAN": 691.61, "HSE06": 691.63, "PBEsol": 691.49}, "shifts": [{"from": "free TaF5's F bonded to Ta (the mean of 5 such atoms, at 693.10 eV in r²SCAN, which lie from 692.56 to 693.46)", "eV": {"r²SCAN": -1.49, "HSE06": -1.49, "PBEsol": -1.59}, "initial-state_part_in_r²SCAN_eV": 0.0, "final-state_part_in_r²SCAN_eV": -1.49}], "in_r²SCAN": {"bader_charge_without_and_with_the_hole_e": [-0.6, 0.08], "species'_gain_of_bader_electrons_with_the_hole": 0.16, "correction_for_the_hole's_images_already_included_eV": 3.35}}], "agreement_of_the_functionals": {"shifts_whose_sign_they_agree_on": 3, "shifts_whose_sign_they_disagree_on": 0, "their_mean_span": "0.07 eV, or 3% of the shifts' mean size"}, "structure": {"about": "In Å, with z along the outward normal. The atoms with lines are numbered, and the rest of the species and the slab's nearest atoms follow.", "cell_ang": [[11.531, 0.0, 0.0], [-5.766, 9.986, 0.0], [0.0, 0.0, 24.0]], "atoms": ["Ta1 0.00 0.00 0.00", "F2 1.84 -0.09 -0.35", "F3 -0.01 0.29 1.82", "H 0.01 -0.38 -2.07", "F 0.05 1.75 -0.68", "F -1.84 0.00 -0.38", "F -0.05 -1.87 -0.11", "Si 0.01 -0.29 -3.59", "H -3.88 -0.29 -1.97", "H 3.90 -0.29 -1.97", "H 1.98 3.07 -1.96", "H -1.95 3.06 -1.96", "Si 0.01 -2.53 -4.25", "Si 1.96 0.84 -4.22", "Si -1.94 0.84 -4.22", "H -1.91 -3.61 -1.97", "H 1.93 -3.61 -1.97"]}, "run_times": ["the ground state of a slab in VASP, in PBEsol and then r²SCAN, with its answer to a field (78 atoms): 602 s on 16 vCPUs (AMD EPYC).", "the ground state of a slab in VASP, in PBEsol and then r²SCAN and then HSE06 (78 atoms): 896 s on 16 vCPUs (Intel Xeon).", "a core hole of a slab in VASP, in PBEsol and then r²SCAN, 3 runs (78 atoms): 287 to 498 s each on 16 vCPUs (AMD EPYC).", "a core hole of a slab in VASP, in PBEsol and then r²SCAN and then HSE06, 3 runs (78 atoms): 317 to 754 s each on 16 vCPUs (AMD EPYC, Intel Xeon).", "a core hole of a slab in VASP, in r²SCAN (78 atoms): 326 s on 16 vCPUs (Intel Xeon).", "a core hole of a slab in VASP, in r²SCAN and then HSE06 (78 atoms): 412 s on 16 vCPUs (Intel Xeon)."]}